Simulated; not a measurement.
{"formula": "AgGa5Te8", "space_group": "P-42m", "property": "relaxed structure and formation energy", "method": {"name": "r²SCAN+rVV10", "program": "dft"}, "notes": ["A learned potential took the relaxation's first steps, and DFT finished it. No distortion of lower symmetry was looked for, except any that an order of spins or orbitals brings, so the crystal may be unstable against one.", "The values with spin–orbit coupling rest on a further run, with no atom moved. All the others leave it out.", "The hull is built from a list of measured and predicted phases of these elements, in the same method. Most of those were relaxed by a learned potential and then loosely by DFT, which in a few left the potential's cell as it was.", "In our tests the cohesive energies of 22 transition metals missed by 0.4 eV per atom on average, and a compound carries its elements' errors in proportion.", "A label such as Ga1 counts that element's sites, in the structure's order.", "The formation energy is relative to fcc Ag, α-Ga and trigonal Te.", "r²SCAN+rVV10 puts Cu's and Ag's filled d levels too high, so such a compound's gap is typically 0.6 to 1.1 eV too narrow, and can close.", "With spin–orbit coupling a gap in r²SCAN+rVV10 is usually too narrow, so it needn't be nearer the real one than the gap without."], "caution": "Some of these results are doubtful; see the notes after them.", "values": {"formation_energy_eV_per_atom": -0.353, "energy_above_hull_meV_per_atom": 6, "cohesive_energy_eV_per_atom": 3.09, "band_gap_eV": 0.59, "gap_is_direct": false, "least_direct_gap_eV": 0.7, "density_g_per_cm3": 5.71, "volume_Å3_per_atom": 30.68, "magnetic_order": "none", "formation_energy_with_spin_orbit_eV_per_atom": -0.346, "band_gap_with_spin_orbit_eV": 0.48, "least_direct_gap_with_spin_orbit_eV": 0.51, "dimensions_of_bonding": 3, "is_polar": false, "nearest_neighbours_Å": {"Ga–Te": 2.6, "Ag–Te": 2.75}, "neighbours": {"Ag": "4 Te at 2.75 Å [AgTe₄ tetrahedron]", "Ga1": "4 Te at 2.65 Å [GaTe₄ tetrahedron, angles 106 to 117°]", "Ga2": "4 Te (2 at 2.60 and 2 at 2.68 Å) [GaTe₄ tetrahedron, angles 103 to 112°]", "Te1": "3 Ga (1 at 2.65 and 2 at 2.68 Å)", "Te2": "2 Ga at 2.60 Å and 1 Ag at 2.75 Å"}, "lowest_mixture_of_other_formulas": [{"formula": "Ga2Te3", "space_group": "Cc", "share_of_atoms": 0.714, "formation_energy_eV_per_atom": -0.382, "structure_is_from": "the Materials Project"}, {"formula": "AgGaTe2", "space_group": "I-42d", "share_of_atoms": 0.286, "formation_energy_eV_per_atom": -0.301, "structure_is_from": "the Materials Project"}], "energy_above_that_mixture_meV_per_atom": 6}, "structure": {"cell": {"a": 5.921, "c": 12.251}, "sites": [["Ag", "1a", 0, 0, 0], ["Ga", "1b", 0.5, 0.5, 0.5], ["Ga", "4m", 0, 0.5, 0.2512], ["Te", "4n", 0.2301, 0.2301, 0.3877], ["Te", "4n", 0.2716, 0.2716, 0.8742]], "relaxed_in": "r²SCAN+rVV10", "before_relaxation": {"source": "a calculated one, made by putting other elements into a structure from the Materials Project or the Crystallography Open Database and relaxing it with the learned potential PET-OMat", "space_group": "P-42m", "cell": {"a": 6.06, "c": 12.411}, "sites": [["Ag", "1a", 0, 0, 0], ["Ga", "1b", 0.5, 0.5, 0.5], ["Ga", "4m", 0, 0.5, 0.2528], ["Te", "4n", 0.2308, 0.2308, 0.3887], ["Te", "4n", 0.2692, 0.2692, 0.8722]]}}, "notes_on_the_results": {"notes": ["With a gap as narrow as this crystal's, r²SCAN+rVV10 can put the wrong valley lowest, as it does in Ge.", "Through its 4 Te, Ag shares corners with 8 Ga. Through its 4 Te, Ga1 shares corners with 8 Ga (Ga–Te–Ga 106°). Through its 4 Te, Ga2 shares corners with 2 Ag and 6 Ga (Ga–Te–Ga 102 to 107°).", "Another structure of this formula, one built by analogy with a form of AgIn₅Te₈, in space group C2, lies 6 meV per atom below the crystal. That structure has a formation energy of −0.359 eV per atom and 30.8 Å³ per atom, and is listed with 14 atoms in its primitive cell. On its own mesh of k-points, that structure's gap is 0.3 eV in r²SCAN+rVV10 (a full calculation, which looks between those k-points, may find it up to 1 eV narrower, or closed).", "The relaxed crystal is itself among the listed phases, one built by analogy with a form of AgIn₅Te₈.", "No moments survive from a start with parallel spins.", "The band gap is indirect, from A to Γ. The least direct gap lies at Γ."], "on_the_method": {"known_error": "On compounds with a large volume per atom in our tests, it missed measured formation enthalpies by 0.06 eV per atom and volumes by 1.7% on average. Its competing phases and elements may have used any of our builds. Put on one zero, their energies agreed within 0.13 meV per atom in nine of ten, but about one magnetic run in fifty ended in another state."}}, "run_times": {"relaxation_and_ground_state": ["The learned potential PET-MAD, first guess at the structure, which DFT may not use (14 atoms): 17 s on 4 vCPUs (AMD EPYC).", "r²SCAN+rVV10 single point, 4 runs (14 atoms): from 14 s (32 k-points) to 28 s (128 k-points) on 4 vCPUs (AMD EPYC), summing to 92 s.", "r²SCAN+rVV10 relaxation (14 atoms, 75 k-points, 6 steps): 15 s on 16 vCPUs (AMD EPYC).", "r²SCAN+rVV10 single point with band energies, 2 runs (14 atoms, 64 k-points): 16 s (bands at 24 k-points) and 23 s (bands at 59 k-points) on 16 vCPUs (AMD EPYC).", "r²SCAN+rVV10+SOC single point with band energies, 2 runs (14 atoms, 32 k-points): 25 s (bands at 10 k-points) and 36 s (with a search for the band edges over many further k-points) on 16 vCPUs (AMD EPYC).", "Together these used 38 vCPU-minutes."]}}